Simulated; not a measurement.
{"formula": "Na3BeO3", "space_group": "P2_1/c", "property": "magnetic ground state among collinear orders", "method": {"name": "r²SCAN", "program": "dft", "known_error": "On insulators without a U in our tests, it told rightly whether a magnet has a net moment or is an antiferromagnet in 124 of 135, missed measured ordered moments by 0.4 μB on average, and gave an order to 9 of 22 that really have none. Its competing phases and elements may have used any of our builds. Put on one zero, their energies agreed within 0.13 meV per atom in nine of ten, but about one magnetic run in fifty ended in another state."}, "notes": ["The moments are spins alone, and a site's is that within a sphere whose radius is about 0.4 of its atom's shortest bond.", "A label such as O2 counts that element's sites, in the structure's order.", "Where the moments lie on non-metals, the gap in r²SCAN can be far narrower than a hybrid functional's."], "caution": "Some of these results are doubtful; see the notes after them.", "values": {"magnetic_order": "ferromagnetic", "kind_of_order_is_decided_in_this_method": true, "net_moment_μB_per_formula_unit": 1.0, "magnetisation_T": 0.15, "site_moments_μB": {"O2": 0.35, "O3": 0.42}, "list_of_orders": [{"order": "parallel spins", "energy_meV_per_magnetic_atom": 0}, {"order": "spins opposed in all of the O3–O3 pairs at 3.67 Å, all of the O2–O3 pairs at 3.68 Å and none of the O2–O2 pairs at 3.80 Å", "energy_meV_per_magnetic_atom": 0.6}, {"order": "spins opposed in none of the O3–O3 pairs at 3.67 Å, none of the O2–O3 pairs at 3.68 Å and all of the O2–O2 pairs at 3.80 Å", "energy_meV_per_magnetic_atom": 0.6}]}, "structure": {"cell": {"a": 6.525, "b": 5.435, "c": 9.026, "beta": 94.93}, "sites": [["Na", "4e", 0.0571, 0.1381, 0.1461], ["Na", "4e", 0.3388, 0.6903, 0.8022], ["Na", "4e", 0.3794, 0.2109, 0.9297], ["Be", "4e", 0.1438, 0.5792, 0.0513], ["O", "4e", 0.0857, 0.0608, 0.3901], ["O", "4e", 0.2597, 0.6556, 0.5378], ["O", "4e", 0.3384, 0.0332, 0.6553]], "relaxed_in": "r²SCAN", "starting_structure": "a calculated one from the Alexandria database"}, "ground_state": {"method": "r²SCAN", "program": "dft", "energy_above_hull_meV_per_atom": 57}, "notes_on_the_results": {"notes": ["By their coarse meshes of k-points, the list's energies can be several meV off.", "The lowest orders that were compared lie within 1 meV per magnetic atom of each other, so in this method the crystal would order only below about 10 K, if at all, unless other pairs of spins couple more strongly.", "This is the lowest state found from 54 collinear starts. The list's distances and energies, per magnetic atom, are from rougher runs with fewer k-points, on the structure relaxed from parallel spins. With the full k-points, and relaxed only where that promised a gain, the best other state lies 0.6 meV per magnetic atom higher. The list leaves out further states, from +0.8 up. The atoms that count as magnetic here are 2/3 of the O."]}}